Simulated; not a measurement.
{"formula": "Y2HfS5", "space_group": "Pnma", "property": "infrared spectrum", "method": {"name": "r²SCAN, from the harmonic vibrations at Γ and the Born charges", "program": "dft", "known_error": "In our tests of r²SCAN on 200 measured infrared and Raman lines of 41 crystals, half of the frequencies were within 1.6% and nine in ten within 7%, soft ones worst, but no intensity was compared with a measurement."}, "notes": ["By symmetry, the optical modes are 14Ag + 10B1g + 14B2g + 10B3g, seen in Raman spectra alone; 13B1u + 9B2u + 13B3u, seen in infrared spectra alone; and 10Au, seen in neither.", "Only a few kinds of bond are examined in naming a mode's motion, so it may also stretch others.", "The lines are at their harmonic, transverse frequencies. Stability away from Γ wasn't calculated. Intensities are areas, averaged over directions and for a mole of the formula as it's written. A relative one has the largest as 100, and is null where symmetry forbids the line. Brackets give the direction of the field that is absorbed. Only the main shares of the kinetic energy are given.", "The values leave out spin–orbit coupling.", "The remaining notes are on the crystal's structure and ground state.", "The gap in r²SCAN is typically 20 to 30% too narrow, by our tests."], "values": {"infrared_active_lines": 35, "strongest_line_cm-1": 212, "its_intensity_km_per_mol": 1078, "total_intensity_km_per_mol": 4255, "highest_polar_longitudinal_frequency_cm-1": 367, "lines": [{"frequency_cm-1": 70, "symmetry": "Au", "relative_intensity": null, "raman_active": false, "kinetic_energy": "Hf 79%, S 17%"}, {"frequency_cm-1": 75, "symmetry": "B3g", "relative_intensity": null, "raman_active": true, "kinetic_energy": "Y 61%, S 23%, Hf 16%"}, {"frequency_cm-1": 79, "symmetry": "B3u (∥ a)", "relative_intensity": 0, "raman_active": false, "kinetic_energy": "Hf 75%, S 17%"}, {"frequency_cm-1": 82, "symmetry": "Ag", "relative_intensity": null, "raman_active": true, "kinetic_energy": "Y 73%, S 19%"}, {"frequency_cm-1": 85, "symmetry": "B2g", "relative_intensity": null, "raman_active": true, "kinetic_energy": "Hf 80%"}, {"frequency_cm-1": 86, "symmetry": "Au", "relative_intensity": null, "raman_active": false, "kinetic_energy": "Y 83%"}, {"frequency_cm-1": 89, "symmetry": "B2u (∥ b)", "relative_intensity": 0, "raman_active": false, "kinetic_energy": "Y 49%, Hf 44%"}, {"frequency_cm-1": 89, "symmetry": "B1u (∥ c)", "relative_intensity": 0, "raman_active": false, "kinetic_energy": "Hf 59%, Y 29%"}, {"frequency_cm-1": 89, "symmetry": "B1g", "relative_intensity": null, "raman_active": true, "kinetic_energy": "Y 87%"}, {"frequency_cm-1": 92, "symmetry": "B3g", "relative_intensity": null, "raman_active": true, "kinetic_energy": "Y 66%, Hf 19%, S 15%"}, {"frequency_cm-1": 95, "symmetry": "Ag", "relative_intensity": null, "raman_active": true, "kinetic_energy": "Hf 90%"}, {"frequency_cm-1": 103, "symmetry": "B2g", "relative_intensity": null, "raman_active": true, "kinetic_energy": "Hf 92%"}, {"frequency_cm-1": 107, "symmetry": "Ag", "relative_intensity": null, "raman_active": true, "kinetic_energy": "Hf 80%"}, {"frequency_cm-1": 107, "symmetry": "Au", "relative_intensity": null, "raman_active": false, "kinetic_energy": "Y 86%"}, {"frequency_cm-1": 110, "symmetry": "B2u (∥ b)", "relative_intensity": 0, "raman_active": false, "kinetic_energy": "Y 90%"}, {"frequency_cm-1": 114, "symmetry": "B3g", "relative_intensity": null, "raman_active": true, "kinetic_energy": "Y 70%, Hf 19%"}, {"frequency_cm-1": 115, "symmetry": "B1g", "relative_intensity": null, "raman_active": true, "kinetic_energy": "Y 88%"}, {"frequency_cm-1": 121, "symmetry": "B1g", "relative_intensity": null, "raman_active": true, "kinetic_energy": "Hf 63%, Y 27%"}, {"frequency_cm-1": 122, "symmetry": "B1u (∥ c)", "relative_intensity": 0, "raman_active": false, "kinetic_energy": "Y 51%, Hf 38%"}, {"frequency_cm-1": 125, "symmetry": "B1g", "relative_intensity": null, "raman_active": true, "kinetic_energy": "Y 72%, Hf 16%"}, {"frequency_cm-1": 126, "symmetry": "B1u (∥ c)", "relative_intensity": 4, "raman_active": false, "kinetic_energy": "Y 55%, Hf 34%"}, {"frequency_cm-1": 128, "symmetry": "Au", "relative_intensity": null, "raman_active": false, "kinetic_energy": "Y 94%"}, {"frequency_cm-1": 133, "symmetry": "B3u (∥ a)", "relative_intensity": 0, "raman_active": false, "kinetic_energy": "Hf 51%, Y 41%"}, {"frequency_cm-1": 134, "symmetry": "B2g", "relative_intensity": null, "raman_active": true, "kinetic_energy": "Y 64%, S 33%"}, {"frequency_cm-1": 144, "symmetry": "Ag", "relative_intensity": null, "raman_active": true, "kinetic_energy": "Y 94%"}, {"frequency_cm-1": 144, "symmetry": "B2u (∥ b)", "relative_intensity": 0, "raman_active": false, "kinetic_energy": "Y 87%"}, {"frequency_cm-1": 157, "symmetry": "B3u (∥ a)", "relative_intensity": 12, "raman_active": false, "kinetic_energy": "S 50%, Y 50%"}, {"frequency_cm-1": 158, "symmetry": "B3g", "relative_intensity": null, "raman_active": true, "kinetic_energy": "Y 48%, Hf 27%, S 25%"}, {"frequency_cm-1": 160, "symmetry": "Ag", "relative_intensity": null, "raman_active": true, "kinetic_energy": "Y 88%"}, {"frequency_cm-1": 162, "symmetry": "B2g", "relative_intensity": null, "raman_active": true, "kinetic_energy": "Y 78%, S 19%"}, {"frequency_cm-1": 165, "symmetry": "Au", "relative_intensity": null, "raman_active": false, "kinetic_energy": "S 81%, Y 18%"}, {"frequency_cm-1": 168, "symmetry": "B1u (∥ c)", "relative_intensity": 0, "raman_active": false, "kinetic_energy": "Y 92%"}, {"frequency_cm-1": 175, "symmetry": "B1g", "relative_intensity": null, "raman_active": true, "kinetic_energy": "S 83%, Y 16%"}, {"frequency_cm-1": 179, "symmetry": "B2u (∥ b)", "relative_intensity": 8, "raman_active": false, "kinetic_energy": "S 93%"}, {"frequency_cm-1": 181, "symmetry": "B3u (∥ a)", "relative_intensity": 10, "raman_active": false, "kinetic_energy": "S 49%, Y 39%"}, {"frequency_cm-1": 186, "symmetry": "Ag", "relative_intensity": null, "raman_active": true, "kinetic_energy": "S 86%"}, {"frequency_cm-1": 186, "symmetry": "B3g", "relative_intensity": null, "raman_active": true, "kinetic_energy": "S 72%, Y 28%"}, {"frequency_cm-1": 191, "symmetry": "B2g", "relative_intensity": null, "raman_active": true, "kinetic_energy": "Y 81%"}, {"frequency_cm-1": 197, "symmetry": "B1u (∥ c)", "relative_intensity": 44, "raman_active": false, "kinetic_energy": "S 79%, Y 17%"}, {"frequency_cm-1": 199, "symmetry": "B2g", "relative_intensity": null, "raman_active": true, "kinetic_energy": "S 68%, Y 31%"}, {"frequency_cm-1": 204, "symmetry": "B1g", "relative_intensity": null, "raman_active": true, "kinetic_energy": "S 99%"}, {"frequency_cm-1": 204, "symmetry": "Au", "relative_intensity": null, "raman_active": false, "kinetic_energy": "S 96%"}, {"frequency_cm-1": 207, "symmetry": "B3g", "relative_intensity": null, "raman_active": true, "kinetic_energy": "S 83%"}, {"frequency_cm-1": 210, "symmetry": "Au", "relative_intensity": null, "raman_active": false, "kinetic_energy": "S 90%"}, {"frequency_cm-1": 211, "symmetry": "B3u (∥ a)", "relative_intensity": 10, "raman_active": false, "kinetic_energy": "Y 87%"}, {"frequency_cm-1": 212, "symmetry": "Ag", "relative_intensity": null, "raman_active": true, "kinetic_energy": "S 88%"}, {"frequency_cm-1": 212, "symmetry": "B2u (∥ b)", "relative_intensity": 100, "raman_active": false, "kinetic_energy": "S 76%, Y 21%"}, {"frequency_cm-1": 214, "symmetry": "B1u (∥ c)", "relative_intensity": 13, "raman_active": false, "kinetic_energy": "S 94%"}, {"frequency_cm-1": 214, "symmetry": "B2g", "relative_intensity": null, "raman_active": true, "kinetic_energy": "S 87%"}, {"frequency_cm-1": 217, "symmetry": "B3u (∥ a)", "relative_intensity": 80, "raman_active": false, "kinetic_energy": "S 75%, Y 22%"}, {"frequency_cm-1": 219, "symmetry": "B2u (∥ b)", "relative_intensity": 14, "raman_active": false, "kinetic_energy": "S 94%"}, {"frequency_cm-1": 224, "symmetry": "B3u (∥ a)", "relative_intensity": 0, "raman_active": false, "kinetic_energy": "S 90%"}, {"frequency_cm-1": 224, "symmetry": "B3g", "relative_intensity": null, "raman_active": true, "kinetic_energy": "S 89%"}, {"frequency_cm-1": 226, "symmetry": "Ag", "relative_intensity": null, "raman_active": true, "kinetic_energy": "S 99%", "motion": "stretches Hf–S"}, {"frequency_cm-1": 227, "symmetry": "B2u (∥ b)", "relative_intensity": 0, "raman_active": false, "kinetic_energy": "S 92%"}, {"frequency_cm-1": 227, "symmetry": "B2g", "relative_intensity": null, "raman_active": true, "kinetic_energy": "S 94%", "motion": "stretches Hf–S"}, {"frequency_cm-1": 233, "symmetry": "B1u (∥ c)", "relative_intensity": 31, "raman_active": false, "kinetic_energy": "S 91%", "motion": "stretches Hf–S"}, {"frequency_cm-1": 240, "symmetry": "Ag", "relative_intensity": null, "raman_active": true, "kinetic_energy": "S 97%"}, {"frequency_cm-1": 242, "symmetry": "B1u (∥ c)", "relative_intensity": 11, "raman_active": false, "kinetic_energy": "S 90%", "motion": "stretches Hf–S"}, {"frequency_cm-1": 244, "symmetry": "B3u (∥ a)", "relative_intensity": 6, "raman_active": false, "kinetic_energy": "S 86%", "motion": "stretches Hf–S"}, {"frequency_cm-1": 246, "symmetry": "Ag", "relative_intensity": null, "raman_active": true, "kinetic_energy": "S 95%"}, {"frequency_cm-1": 248, "symmetry": "B1g", "relative_intensity": null, "raman_active": true, "kinetic_energy": "S 92%"}, {"frequency_cm-1": 252, "symmetry": "B2g", "relative_intensity": null, "raman_active": true, "kinetic_energy": "S 92%", "motion": "stretches Hf–S"}, {"frequency_cm-1": 254, "symmetry": "Ag", "relative_intensity": null, "raman_active": true, "kinetic_energy": "S 94%", "motion": "stretches Hf–S"}, {"frequency_cm-1": 256, "symmetry": "B1u (∥ c)", "relative_intensity": 7, "raman_active": false, "kinetic_energy": "S 95%"}, {"frequency_cm-1": 263, "symmetry": "B3g", "relative_intensity": null, "raman_active": true, "kinetic_energy": "S 95%"}, {"frequency_cm-1": 265, "symmetry": "B3u (∥ a)", "relative_intensity": 0, "raman_active": false, "kinetic_energy": "S 97%", "motion": "stretches Hf–S"}, {"frequency_cm-1": 267, "symmetry": "B1u (∥ c)", "relative_intensity": 0, "raman_active": false, "kinetic_energy": "S 98%"}, {"frequency_cm-1": 273, "symmetry": "B1g", "relative_intensity": null, "raman_active": true, "kinetic_energy": "S 99%"}, {"frequency_cm-1": 274, "symmetry": "B2g", "relative_intensity": null, "raman_active": true, "kinetic_energy": "S 91%"}, {"frequency_cm-1": 279, "symmetry": "Au", "relative_intensity": null, "raman_active": false, "kinetic_energy": "S 95%"}, {"frequency_cm-1": 282, "symmetry": "Au", "relative_intensity": null, "raman_active": false, "kinetic_energy": "S 97%"}, {"frequency_cm-1": 289, "symmetry": "B3u (∥ a)", "relative_intensity": 2, "raman_active": false, "kinetic_energy": "S 96%", "motion": "stretches Hf–S"}, {"frequency_cm-1": 290, "symmetry": "B2u (∥ b)", "relative_intensity": 2, "raman_active": false, "kinetic_energy": "S 97%"}, {"frequency_cm-1": 296, "symmetry": "B3u (∥ a)", "relative_intensity": 10, "raman_active": false, "kinetic_energy": "S 91%", "motion": "stretches Hf–S"}, {"frequency_cm-1": 301, "symmetry": "B2g", "relative_intensity": null, "raman_active": true, "kinetic_energy": "S 96%"}, {"frequency_cm-1": 305, "symmetry": "B2u (∥ b)", "relative_intensity": 19, "raman_active": false, "kinetic_energy": "S 90%", "motion": "stretches Hf–S"}, {"frequency_cm-1": 306, "symmetry": "Au", "relative_intensity": null, "raman_active": false, "kinetic_energy": "S 91%", "motion": "stretches Hf–S"}, {"frequency_cm-1": 306, "symmetry": "B1u (∥ c)", "relative_intensity": 1, "raman_active": false, "kinetic_energy": "S 97%"}, {"frequency_cm-1": 309, "symmetry": "Ag", "relative_intensity": null, "raman_active": true, "kinetic_energy": "S 97%"}, {"frequency_cm-1": 314, "symmetry": "B3g", "relative_intensity": null, "raman_active": true, "kinetic_energy": "S 90%", "motion": "stretches Hf–S"}, {"frequency_cm-1": 315, "symmetry": "B1g", "relative_intensity": null, "raman_active": true, "kinetic_energy": "S 91%", "motion": "stretches Hf–S"}, {"frequency_cm-1": 316, "symmetry": "B2g", "relative_intensity": null, "raman_active": true, "kinetic_energy": "S 90%", "motion": "stretches Hf–S"}, {"frequency_cm-1": 325, "symmetry": "B3g", "relative_intensity": null, "raman_active": true, "kinetic_energy": "S 98%", "motion": "stretches Hf–S"}, {"frequency_cm-1": 325, "symmetry": "B2g", "relative_intensity": null, "raman_active": true, "kinetic_energy": "S 98%", "motion": "stretches Hf–S"}, {"frequency_cm-1": 327, "symmetry": "B1g", "relative_intensity": null, "raman_active": true, "kinetic_energy": "S 96%", "motion": "stretches Hf–S"}, {"frequency_cm-1": 337, "symmetry": "B3u (∥ a)", "relative_intensity": 0, "raman_active": false, "kinetic_energy": "S 99%"}, {"frequency_cm-1": 338, "symmetry": "B1u (∥ c)", "relative_intensity": 5, "raman_active": false, "kinetic_energy": "S 87%", "motion": "stretches Hf–S"}, {"frequency_cm-1": 341, "symmetry": "Ag", "relative_intensity": null, "raman_active": true, "kinetic_energy": "S 96%", "motion": "stretches Hf–S"}, {"frequency_cm-1": 350, "symmetry": "B2g", "relative_intensity": null, "raman_active": true, "kinetic_energy": "S 98%", "motion": "stretches Hf–S"}, {"frequency_cm-1": 357, "symmetry": "Ag", "relative_intensity": null, "raman_active": true, "kinetic_energy": "S 99%", "motion": "stretches Hf–S"}, {"frequency_cm-1": 358, "symmetry": "B3u (∥ a)", "relative_intensity": 0, "raman_active": false, "kinetic_energy": "S 98%", "motion": "stretches Hf–S"}, {"frequency_cm-1": 365, "symmetry": "B1u (∥ c)", "relative_intensity": 1, "raman_active": false, "kinetic_energy": "S 100%", "motion": "stretches Hf–S"}]}, "structure": {"cell": {"a": 11.546, "b": 7.736, "c": 7.257}, "sites": [["Y", "8d", 0.1788, 0.0026, 0.0217], ["Hf", "4c", 0.4946, 0.25, 0.0749], ["S", "4c", 0.2069, 0.25, 0.3109], ["S", "4c", 0.3192, 0.25, 0.8326], ["S", "4c", 0.4965, 0.25, 0.4466], ["S", "8d", 0.0933, 0.0357, 0.6602]], "relaxed_in": "r²SCAN", "starting_structure": "a measured one from the Crystallography Open Database"}, "ground_state": {"method": "r²SCAN", "program": "dft", "energy_above_hull_meV_per_atom": 12, "magnetic_order": "none"}, "notes_on_the_results": {"notes": ["The Born charges, as means over directions and each element's atoms, are 3.89 for Y, 4.67 for Hf and −2.49 for S. A line's dipole needn't follow from the mean Born charges, since their principal values run from 3.80 to 5.51 for Hf and from −2.94 to −1.82 for S."]}, "run_times": {"this_property": ["r²SCAN DFPT Γ-point phonons, permittivity and Born charges with their ground state (32 atoms, 24 k-points, further k-points of its own for the field's response): 6.5 min on 16 vCPUs (Intel Xeon)."]}}